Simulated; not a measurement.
{"formula": "Cr2AlC", "space_group": "P6_3/mmc", "property": "dilute substitutional solute", "of": {"solute": "Hf"}, "method": {"name": "r²SCAN supercell, relaxed in a fixed cell and corrected for its strain", "program": "dft", "known_error": "In pure non-magnetic metals, plain r²SCAN missed 22 measured heats of solution by 0.13 eV on average and up to 0.5, 32 changes of volume by 0.6 Å³ and up to 3.8, with transition metals' the worst, and 18 bindings with a vacancy by 0.07 eV and up to 0.2, and all three heats at saturation were 0.3 to 0.7 eV too high; no compound was checked; no magnet was checked in this functional."}, "notes": ["One atom of Hf took the place of one of Cr or Al or C in an antiferromagnetic supercell of 96 atoms that repeats every 9.9 Å, and the atoms were relaxed in the fixed cell. Each of three unlike sites was calculated.", "No site between the atoms was calculated. Each relaxation kept its starting symmetry, so a lower form with less would have been missed. Zero-point motion and the entropy of vibrations are left out.", "The remaining notes are on the crystal's structure and ground state.", "r²SCAN can give a metal moments that are too large, or that the real one lacks, and can choose the wrong order."], "caution": "The crystal's structure or ground state is in some doubt; see the notes after the results.", "structure": {"cell": {"a": 2.852, "c": 12.795}, "sites": [["Cr", "4f", "1/3", "2/3", 0.5857], ["Al", "2c", "1/3", "2/3", 0.25], ["C", "2a", 0, 0, 0]], "relaxed_in": "r²SCAN", "starting_structure": "a calculated one from the Materials Project"}, "values": {"replaces": "Cr", "heat_of_solution_from_its_element_eV": -0.28, "chemical_potential_of_the_replaced_atom_for_that_heat_from_its_element_eV": -0.06, "heat_of_solution_at_saturation_eV": 1.89, "change_of_volume_Å3_per_solute_atom": 8.9}, "ground_state": {"method": "r²SCAN", "program": "dft", "energy_above_hull_meV_per_atom": 0, "magnetic_order": "antiferromagnetic"}, "notes_on_the_results": {"notes": ["Its heat of solution on Cr is −0.28 eV, counted from hcp Hf (space group P6_3/mmc), so dissolving it gives off heat. That is for the growth of the host that favours the solute most, with a chemical potential, counted from the element at 0 K, of −0.06 eV for Cr, in equilibrium with elemental C and solid CrAl (structure by analogy). It would be 0.39 eV on Al and 7.40 eV on C, in the growth that favours each. So those differences aren't site preferences. In a growth in which the host is poorest in Cr, the Hf prefers the site of Cr to that of Al by 0.79 eV. In a growth in which the host is poorest in Al, the Hf prefers the site of Cr to that of Al by 0.61 eV. In a growth in which the host is poorest in C, the Hf prefers the site of Cr to that of Al by 0.66 eV. At saturation the heat on Cr is 1.89 eV, with chemical potentials, counted from the elements at 0 K, of −2.11 eV for Hf and 0.00 eV for Cr, in equilibrium with solid CrAl (structure by analogy) and solid HfC from the Materials Project. That heat depends on how stable solid CrAl really is, for which only a predicted structure was used. The higher that is, the less dissolves.", "Relaxing moves the nearest atoms: 3 C by 0.08 Å outwards on average. By the cell's stress and the host's bulk modulus, each atom of Hf would swell the crystal by 8.9 Å³, or 79% of a mean atom's volume. For the fixed cell's strain, 0.03 eV has been taken off its energy there. For so large a misfit, larger cells changed the heats by up to 0.2 eV in our tests. The Hf itself has next to no moment. The cell has a net moment of 1.53 μB.", "The remaining notes are on the crystal's structure and ground state.", "In its magnetic order, a distortion strains the crystal by up to 0.2% and shifts atoms by up to 0.04 Å, which is averaged out in the structure that is given."]}, "run_times": {"this_property": ["Choice of a supercell: 2 s on 16 vCPUs (Intel Xeon).", "r²SCAN single point, 4 runs (spin-polarised): from 21 s (16 atoms, 864 k-points) to 12 min (96 atoms, 144 k-points) on 16 vCPUs (AMD EPYC), summing to 13 min.", "r²SCAN single point, 2 runs (96 atoms, 144 k-points, spin-polarised): 7.0 to 9.1 min each on 32 vCPUs (AMD EPYC).", "r²SCAN relaxation in a fixed cell, 6 runs (96 atoms, 16 k-points, spin-polarised): from 2.3 min to 4.8 min (both of those: 7 steps) on 16 vCPUs (AMD EPYC), summing to 19 min.", "Together these used 17 vCPU-hours.", "Its runs, timed or not, include those on the perfect crystal, but not any shared ones behind its elements' energies and its competing phases."]}}